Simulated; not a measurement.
{"formula": "K2ScUTe4", "space_group": "P2/m", "property": "altermagnetism and spin splitting", "method": {"name": "r²SCAN+rVV10", "program": "dft", "known_error": "Its classing of a given order agreed with a second analysis for all 137 antiferromagnets in our tests, so it is as sure as the calculated order and structure."}, "notes": ["The values leave out spin–orbit coupling.", "The remaining notes are on the crystal's structure and ground state.", "A partly filled 5f shell has several states in r²SCAN, and a calculation can end in one that is up to 0.1 eV per atom above the lowest, with another gap and another ranking of the magnetic orders.", "The moments on uranium are the spins alone, without the orbital moment, which opposes the spin and is usually as large or larger. The real moments on uranium, and their order, may be quite different, or they may vanish.", "With spin–orbit coupling a gap in r²SCAN+rVV10 is usually too narrow, so it needn't be nearer the real one than the gap without.", "r²SCAN+rVV10 can choose the wrong magnetic order, or give one to a crystal that really has none."], "caution": "The crystal's structure or ground state is in some doubt; see the notes after the results.", "structure": {"cell": {"a": 7.707, "b": 4.432, "c": 8.486, "beta": 107.44}, "sites": [["K", "1a", 0, 0, 0], ["K", "1e", 0.5, 0.5, 0], ["Sc", "1f", 0, 0.5, 0.5], ["U", "1g", 0.5, 0, 0.5], ["Te", "2m", 0.2195, 0, 0.7044], ["Te", "2n", 0.2455, 0.5, 0.2868]], "relaxed_in": "r²SCAN+rVV10", "starting_structure": "a calculated one from the Alexandria database"}, "values": {"is_altermagnet": false, "largest_spin_moment_within_a_sphere_μB": 2.77}, "ground_state": {"method": "r²SCAN+rVV10", "program": "dft", "energy_above_hull_meV_per_atom": 17, "magnetic_order": "antiferromagnetic"}, "notes_on_the_results": {"notes": ["In the calculated order, spins are parallel out to 4.43 Å, and opposed in all of the U–U pairs at 7.71 Å and in all at 8.49 Å. The real crystal's pattern can be another.", "It isn't an altermagnet, since a translation takes one spin's atoms to the other's, which makes the two spins' bands the same at every k-point. None of the orders that were searched is one.", "The remaining notes are on the crystal's structure and ground state.", "In r²SCAN+rVV10, a gap as narrow as this crystal's is often half the real one, or less."]}}